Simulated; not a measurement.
{"series": "The Nb adatom on NbSi2 (C40)", "what_changes": "the face", "about": "These values are gathered from the members' own records, and the series may have further members that aren't given here. A pair of members is compared in the methods that have both. The methods disagree on it if two put it in opposite orders, each by more than any stated margin, and it's otherwise too close to tell if one is within that margin. Signs are counted likewise. A percentage is null where the mean size is within the margin. Agreement between methods doesn't show that they're right.", "quantities": [{"quantity": "its migration barrier in the easiest direction, in eV", "methods_and_checks": ["Plane-wave DFT, on the structures of each member's meta-GGA, which began from a learned potential's search. PBEsol and RPBE are single points. A migration barrier is the highest saddle of the lowest route found on which the defect advances without end, over the lowest form that has the same atoms, which needn't lie on that route. The faces are bare and relaxed, and are ideal cuts unless a note says otherwise. A plane's energy here is the mean of an ideal cut's two sides, so a single face of another plane can be lower. This method missed its lab check. The main method differed from 11 measured barriers of a metal's own adatom, on faces of Al, Cu, Ir, Rh and W, by 22% on average (9 too high), and gave no value for 1 more. Our limit for passing is 20%. Vacancies, formation energies and compounds' faces are unchecked."], "members": [{"member": "(10-10)", "note": "Its cell has 126 sites. In r²SCAN the Nb adatom on (10-10) rests at 0 K as Nb on Si's site and Si adatom, which is 0.45 eV lower, and its barrier counts from there. Its face's top atoms have shifted, to a form that DFT puts under the ideal cut. The potential's search left paths untried or unsettled that might be lower. From r²SCAN with 84 sites to r²SCAN with the 126 that are used, its barrier along [010] goes from 1.97 to 1.71 eV. That may come from the cell, or from a form or route that one search missed. In r²SCAN the Si adatom on (10-10) forms for under 0.15 eV, so in equilibrium this face wouldn't stay in this form.", "r²SCAN": 1.71, "PBEsol": 1.88, "RPBE": 1.67}, {"member": "(10-11)"}, {"member": "(10-11), in a rearranged cut", "note": "Its cell has 72 sites. In r²SCAN the Nb adatom on (10-11) rests at 0 K as Nb on Si's site and Si adatom, which is 0.15 eV lower, and its barrier counts from there. From the route's own lowest form its barrier is 1.29 eV in r²SCAN. Its face's top atoms have shifted, to a form that DFT puts under the ideal cut. The potential's search left paths untried or unsettled that might be lower. On the potential it also had a lower form that was too wide, deep or tangled to be followed. In r²SCAN the Si adatom on (10-11) forms for under 0.15 eV, so in equilibrium this face wouldn't stay in this form.", "r²SCAN": 1.34, "PBEsol": 1.44, "RPBE": 1.28}, {"member": "(10-12)"}, {"member": "(11-20)", "note": "Its cell has 144 sites. From the route's own lowest form its barrier is 1.68 eV in r²SCAN. The potential's search left paths untried or unsettled that might be lower. In r²SCAN the Si adatom on (11-20) forms for under 0.15 eV, so in equilibrium this face wouldn't stay as it was cut.", "r²SCAN": 2.5, "PBEsol": 2.32, "RPBE": 2.21}]}, {"quantity": "its activation energy in the easiest direction, with its effective formation from the bulk at the exact composition, in eV", "methods_and_checks": ["Plane-wave DFT, on the structures of each member's meta-GGA, which began from a learned potential's search. PBEsol and RPBE are single points. A migration barrier is the highest saddle of the lowest route found on which the defect advances without end, over the lowest form that has the same atoms, which needn't lie on that route. The faces are bare and relaxed, and are ideal cuts unless a note says otherwise. A plane's energy here is the mean of an ideal cut's two sides, so a single face of another plane can be lower. This method missed its lab check. The main method differed from 11 measured barriers of a metal's own adatom, on faces of Al, Cu, Ir, Rh and W, by 22% on average (9 too high), and gave no value for 1 more. Our limit for passing is 20%. Vacancies, formation energies and compounds' faces are unchecked."], "members": [{"member": "(10-10)", "note": "Its cell has 126 sites. In r²SCAN the Nb adatom on (10-10) rests at 0 K as Nb on Si's site and Si adatom, which is 0.45 eV lower, and its barrier counts from there. Its face's top atoms have shifted, to a form that DFT puts under the ideal cut. The potential's search left paths untried or unsettled that might be lower. From r²SCAN with 84 sites to r²SCAN with the 126 that are used, its barrier along [010] goes from 1.97 to 1.71 eV. That may come from the cell, or from a form or route that one search missed. In r²SCAN the Si adatom on (10-10) forms for under 0.15 eV, so in equilibrium this face wouldn't stay in this form.", "r²SCAN": 3.22, "PBEsol": 3.22, "RPBE": 3.01}, {"member": "(10-11)"}, {"member": "(10-11), in a rearranged cut", "note": "Its cell has 72 sites. In r²SCAN the Nb adatom on (10-11) rests at 0 K as Nb on Si's site and Si adatom, which is 0.15 eV lower, and its barrier counts from there. From the route's own lowest form its barrier is 1.29 eV in r²SCAN. Its face's top atoms have shifted, to a form that DFT puts under the ideal cut. The potential's search left paths untried or unsettled that might be lower. On the potential it also had a lower form that was too wide, deep or tangled to be followed. In r²SCAN the Si adatom on (10-11) forms for under 0.15 eV, so in equilibrium this face wouldn't stay in this form.", "r²SCAN": 2.41, "PBEsol": 2.49, "RPBE": 2.35}, {"member": "(10-12)"}, {"member": "(11-20)", "note": "Its cell has 144 sites. From the route's own lowest form its barrier is 1.68 eV in r²SCAN. The potential's search left paths untried or unsettled that might be lower. In r²SCAN the Si adatom on (11-20) forms for under 0.15 eV, so in equilibrium this face wouldn't stay as it was cut.", "r²SCAN": 3.74, "PBEsol": 3.65, "RPBE": 3.45}]}]}